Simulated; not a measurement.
{"formula": "NaInGa2I4", "space_group": "P2/m", "property": "relaxed structure and formation energy", "method": {"name": "r²SCAN+rVV10", "program": "our DFT code"}, "notes": ["A learned potential took the relaxation's first steps, and DFT finished it. No distortion of lower symmetry was looked for, except any that an order of spins or orbitals brings, so the crystal may be unstable against one.", "The values with spin–orbit coupling rest on a further run, with no atom moved. All the others leave it out. In our tests on six compounds, our DFT code and VASP differed by 0.01 eV per atom on average in the coupling's effect on the formation energy.", "The hull is built from a list of measured and predicted phases of these elements, in the same method. Most of those were relaxed by a learned potential and then loosely by DFT, which in a few left the potential's cell as it was.", "A label such as Ga1 counts that element's sites, in the structure's order.", "The formation energy is relative to bcc Na, fcc In, α-Ga and solid I₂.", "Our list of phases has no other structure of this formula, so none was compared.", "The gap of a halide in r²SCAN+rVV10 is typically 25 to 35% too narrow, by our tests."], "structure": {"cell": {"a": 8.051, "b": 4.64, "c": 8.13, "beta": 109.22}, "sites": [["Na", "1a", 0, 0, 0], ["In", "1f", 0, 0.5, 0.5], ["Ga", "1e", 0.5, 0.5, 0], ["Ga", "1g", 0.5, 0, 0.5], ["I", "2m", 0.2584, 0, 0.7644], ["I", "2n", 0.25, 0.5, 0.2389]], "relaxed_in": "r²SCAN+rVV10", "before_relaxation": {"source": "a calculated one from the Alexandria database", "space_group": "P2/m", "cell": {"a": 8.227, "b": 4.739, "c": 8.253, "beta": 109.36}, "sites": [["Na", "1a", 0, 0, 0], ["In", "1f", 0, 0.5, 0.5], ["Ga", "1e", 0.5, 0.5, 0], ["Ga", "1g", 0.5, 0, 0.5], ["I", "2m", 0.2589, 0, 0.7631], ["I", "2n", 0.2509, 0.5, 0.24]]}}, "values": {"formation_energy_eV_per_atom": -0.604, "energy_above_hull_meV_per_atom": 103, "cohesive_energy_eV_per_atom": 2.56, "band_gap_eV": 1.23, "gap_is_direct": true, "least_direct_gap_eV": 1.23, "density_g_per_cm3": 4.54, "volume_Å3_per_atom": 35.85, "magnetic_order": "none", "formation_energy_with_spin_orbit_eV_per_atom": -0.59, "band_gap_with_spin_orbit_eV": 1.17, "least_direct_gap_with_spin_orbit_eV": 1.17, "dimensions_of_bonding": 3, "is_polar": false, "nearest_neighbours_Å": {"Ga–I": 3.22, "Na–I": 3.26, "In–I": 3.37}, "neighbours": {"Na": "6 I at 3.26 Å [NaI₆ octahedron]", "In": "6 I at 3.37 Å [InI₆ octahedron, angles 87 to 93°]", "Ga1": "6 I at 3.22 Å [GaI₆ octahedron]", "Ga2": "6 I at 3.34 Å [GaI₆ octahedron, angles 87 to 93°]", "I1": "3 Ga (2 at 3.22 and 1 at 3.34 Å), 1 Na at 3.26 Å and 2 In at 3.37 Å", "I2": "3 Ga (1 at 3.22 and 2 at 3.34 Å), 2 Na at 3.26 Å and 1 In at 3.37 Å"}, "lowest_mixture_of_other_formulas": [{"formula": "InGaI3", "space_group": "P2_1/c", "share_of_atoms": 0.625, "formation_energy_eV_per_atom": -0.542, "structure_is_from": "OQMD"}, {"formula": "NaI", "space_group": "Fm-3m", "share_of_atoms": 0.25, "formation_energy_eV_per_atom": -1.472, "structure_is_from": "the Materials Project"}, {"formula": "Ga", "share_of_atoms": 0.125}], "energy_above_that_mixture_meV_per_atom": 103}, "notes_on_the_results": {"notes": ["Through its 6 I, Na shares edges with 2 Na, 4 In and 6 Ga, and corners with 6 Ga. Through its 6 I, In shares edges with 4 Na, 2 In and 6 Ga, and corners with 6 Ga. Through its 6 I, Ga1 shares edges with 4 Na, 2 In and 6 Ga, and corners with 6 In. Through its 6 I, Ga2 shares edges with 2 Na, 4 In and 6 Ga, and corners with 6 Na.", "No moments survive from a start with parallel spins.", "The band gap is direct, at the zone-boundary point k = (0.5, 0.5, −0.5). The valence bands are as high at Γ, to within 0.01 eV. Here k is in the reciprocal axes of the conventional cell."], "on_the_method": {"known_error": "On compounds with a large volume per atom in our tests, it missed measured formation enthalpies by 0.06 eV per atom and volumes by 1.7% on average. Its competing phases and elements may have used any of our builds. Put on one zero, their energies agreed within 0.13 meV per atom in nine of ten, but about one magnetic run in fifty ended in another state."}}, "run_times": {"relaxation_and_ground_state": ["The learned potential PET-MAD, first guess at the structure, which DFT may not use (8 atoms): 20 s on 4 vCPUs (AMD EPYC).", "Our DFT code, r²SCAN+rVV10 single point, 2 runs (8 atoms): 6 s (24 k-points) and 17 s (32 k-points, spin-polarised) on 4 vCPUs (Intel Xeon).", "Our DFT code, r²SCAN+rVV10 relaxation (8 atoms, 32 k-points, 5 steps): 17 s on 4 vCPUs (Intel Xeon).", "Our DFT code, r²SCAN+rVV10 relaxation (8 atoms, 140 k-points, 4 steps): 11 s on 16 vCPUs (Intel Xeon).", "Our DFT code, r²SCAN+rVV10 single point with band energies (8 atoms, 32 k-points, bands at 96 k-points): 11 s on 16 vCPUs (Intel Xeon).", "Our DFT code, r²SCAN+rVV10 single point with band energies (8 atoms, 32 k-points, bands at 22 k-points): 13 s on 4 vCPUs (Intel Xeon).", "Our DFT code, r²SCAN+rVV10+SOC single point with band energies (8 atoms, 24 k-points, bands at 12 k-points): 8 s on 16 vCPUs (AMD EPYC).", "Together these used 13 vCPU-minutes."]}}